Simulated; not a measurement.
{"formula": "BaIrSb2", "space_group": "R-3m", "property": "plasma frequency and Fermi velocity", "method": {"name": "r²SCAN+rVV10", "program": "The DFT code and BoltzTraP2 26.3.1", "known_error": "In our tests on 28 metals, its plasma frequencies missed the measured ones by 13% in the median and were mostly too high, most of all in the magnets Fe and FeSn, at 1.7 and 2.6 times the measured."}, "notes": ["BoltzTraP2 interpolated the bands from 213 irreducible k-points. The sums over the Fermi surface are at 300 K, without spin–orbit coupling. The plasma frequency is Drude's, unscreened. All electrons are taken to have one mean free path λ, which isn't calculated. Correlations that make electrons heavier are left out."], "caution": "The crystal's structure or ground state is in some doubt; see the notes after the results.", "structure": {"cell": {"a": 4.383, "c": 19.425}, "sites": [["Ba", "3a", 0, 0, 0], ["Ir", "3b", 0, 0, 0.5], ["Sb", "6c", 0, 0, 0.2179]], "relaxed_in": "r²SCAN+rVV10", "starting_structure": "a calculated one from the Alexandria database"}, "values": {"plasma_frequency_eV": 3.33, "rms_fermi_velocity_1e5_m_per_s": 5.94, "resistivity_times_mean_free_path_1e-16_ohm_m2": 26.9, "lowest_plasma_frequency_eV": 2.84, "highest_plasma_frequency_eV": 3.55, "resistivity_times_mean_free_path_along_best_axis_1e-16_ohm_m2": 23.6, "resistivity_times_mean_free_path_along_worst_axis_1e-16_ohm_m2": 37.1}, "ground_state": {"method": "r²SCAN+rVV10", "program": "dft", "energy_above_hull_meV_per_atom": 90, "magnetic_order": "none"}, "notes_on_the_results": {"notes": ["The plasma frequency is 3.55 eV in the ab plane and 2.84 along c, with a root mean square of 3.33. On their own k-mesh, these sums have 0.32 states per eV and atom at the Fermi level.", "The resistivity times λ is 23.6 × 10⁻¹⁶ Ω m² in the ab plane and 37.1 along c, with a harmonic mean of 26.9.", "The remaining notes are on the crystal's structure and ground state.", "The crystal lies 90 meV per atom above another structure of this formula, one from OQMD in space group Cmcm."]}, "run_times": {"this_property": ["r²SCAN+rVV10 single point with band energies, 2 runs (4 atoms, 500 k-points): 17 s (bands at 213 k-points) and 24 s (bands at 98 k-points) on 4 vCPUs (Intel Xeon).", "r²SCAN+rVV10 single point with band energies (4 atoms, 500 k-points, bands at 320 k-points): 7 s on 16 vCPUs (Intel Xeon).", "BoltzTraP2, band interpolation and Boltzmann transport, 2 runs (4 atoms, 3 bands): 5 s (98 irreducible k-points) and 5 s (213 irreducible k-points) on 4 vCPUs (AMD EPYC).", "Together these used 5.3 vCPU-minutes."]}}